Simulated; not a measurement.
{"material": "amorphous Si₀.₆Sn₀.₄O₂ on GaN", "family": "amorphous insulators on GaN and silicon carbide", "design": {"channel": "GaN", "host": "Si", "guest": "Sn", "share": 0.4, "nitrogen": 0}, "what": "one periodic stack of amorphous Si₀.₆Sn₀.₄O₂ and GaN(0001), with two interfaces", "formula": "Ga120Sn16H18N120O89Si24", "method": "Quenched from the melt with the learned potential PET-MAD, and partly relaxed in r²SCAN with the channel's inner planes held. The barriers use this stack's line-up, HSE06 edges for the channel, and dielectric-dependent PBE0 edges for the vibrating glass. The channel is two mirrored halves, whose backs are capped with hydrogen and face each other across a gap.", "check_against_measurements": {"summary": "Barriers for holes were compared with 18 photoemission values from three groups, mostly of simple oxides on GaN. A change of insulator within one group's values was 0.63 eV off, against 1.03 eV for predicting no change, but among the metal oxides alone it was hardly better than predicting no change. Barriers for electrons failed the same check (1.6 eV off, no better than no change), and oxynitrides, the interface's own dipole and the other properties are unchecked.", "properties": {"barrier for holes": {"bar": "missed, with an error in a change of 0.63 eV, where 0.5 was allowed and predicting no change gives 1.03", "least_change_taken_as_resolved": "0.65 eV"}}, "failed": {"barrier for electrons": "an error in a change of 1.63 eV, against a bar of 0.50 and 1.60 for predicting no change"}}, "known_limit": "Against 12 measured cases on GaN and SiC, ten of this method's conduction edges were within about 0.8 eV, as often high as low. MgO's was about 3 eV too low, and that of an oxide of Al and Ti 1.5 eV too high. So a change in the barrier for electrons between insulators was no better than predicting none.", "caveats": ["By our own rule, a cell is partly crystallised if its cations' strongest Bragg peak is over half a perfect crystal's. Glassy ones have 0.15 to 0.4 of it, and some lie between.", "The hybrid's gaps of these glasses can miss those of real films by about 2 eV either way. Silica's is 9.9 eV against a measured 8.9 (Afanas'ev and Stesmans, 2000), and MgO's barriers on GaN are 2.3 eV for holes and 0.1 for electrons, against a measured 1.2 and 2.8 (Supardan and colleagues, 2019)."], "against_photoemission": "This very pair wasn't compared. In the check's SiO₂ on GaN, the barrier for holes is within 0.1 eV of the median of 2 series of measurements (whose values span 1.2 eV). This design may miss by another amount.", "quench_ps": 13.8, "partly_crystallised": false, "strongest_bragg_peak_of_the_cations": 0.297, "barriers_ev": {"electrons": 0.129, "holes": 2.777}, "r2scan_gap_at_one_k_point_ev": 1.669, "largest_force_left_ev_angstrom": 0.111, "structure_from_learned_potential": {"lattice_angstrom": [[9.567, 5.524, 0.0], [-9.567, 5.524, 0.0], [0.0, 0.0, 48.503]], "sites_fractional": [["Ga", 0.9991, 0.4978, 0.5777], ["Ga", 0.17, 0.833, 0.577], ["Ga", 0.0003, 0.9989, 0.5774], ["Ga", 0.1649, 0.3286, 0.5796], ["Ga", 0.3308, 0.6629, 0.577], ["Ga", 0.337, 0.1643, 0.5789], ["Ga", 0.4992, 0.4998, 0.5806], ["Ga", 0.6639, 0.8344, 0.5787], ["Ga", 0.4976, 0.9966, 0.5776], ["Ga", 0.6669, 0.337, 0.5785], ["Ga", 0.8354, 0.666, 0.5779], ["Ga", 0.8352, 0.166, 0.5795], ["N", 0.1654, 0.665, 0.5649], ["N", 0.3343, 0.9981, 0.5637], ["N", 0.1691, 0.1633, 0.5654], ["N", 0.3306, 0.4935, 0.5653], ["N", 0.4987, 0.8321, 0.5641], ["N", 0.4994, 0.3355, 0.5659], ["N", 0.6682, 0.6677, 0.5664], ["N", 0.8319, 0.9971, 0.5651], ["N", 0.6672, 0.1668, 0.5668], ["N", 0.8342, 0.5016, 0.5638], ["N", 0.0012, 0.8329, 0.5654], ["N", 0.0, 0.3314, 0.5652], ["Ga", 0.1665, 0.6663, 0.5248], ["Ga", 0.3337, 0.0001, 0.5244], ["Ga", 0.1677, 0.1667, 0.5253], ["Ga", 0.3329, 0.4982, 0.5254], ["Ga", 0.5, 0.8333, 0.5246], ["Ga", 0.4998, 0.3342, 0.5256], ["Ga", 0.6665, 0.6665, 0.5257], ["Ga", 0.8326, 0.9994, 0.5251], ["Ga", 0.6672, 0.167, 0.5257], ["Ga", 0.8335, 0.5003, 0.5246], ["Ga", 0.9999, 0.8332, 0.5249], ["Ga", 0.0003, 0.333, 0.5253], ["N", 0.0, 0.5, 0.5117], ["N", 0.1667, 0.8333, 0.5117], ["N", 0.0, 0.0, 0.5117], ["N", 0.1667, 0.3333, 0.5117], ["N", 0.3333, 0.6667, 0.5117], ["N", 0.3333, 0.1667, 0.5117], ["N", 0.5, 0.5, 0.5117], ["N", 0.6667, 0.8333, 0.5117], ["N", 0.5, 0.0, 0.5117], ["N", 0.6667, 0.3333, 0.5117], ["N", 0.8333, 0.6667, 0.5117], ["N", 0.8333, 0.1667, 0.5117], ["Ga", 0.0, 0.5, 0.4714], ["Ga", 0.1667, 0.8333, 0.4714], ["Ga", 0.0, 0.0, 0.4714], ["Ga", 0.1667, 0.3333, 0.4714], ["Ga", 0.3333, 0.6667, 0.4714], ["Ga", 0.3333, 0.1667, 0.4714], ["Ga", 0.5, 0.5, 0.4714], ["Ga", 0.6667, 0.8333, 0.4714], ["Ga", 0.5, 0.0, 0.4714], ["Ga", 0.6667, 0.3333, 0.4714], ["Ga", 0.8333, 0.6667, 0.4714], ["Ga", 0.8333, 0.1667, 0.4714], ["N", 0.1667, 0.6667, 0.4582], ["N", 0.3333, 1.0, 0.4582], ["N", 0.1667, 0.1667, 0.4582], ["N", 0.3333, 0.5, 0.4582], ["N", 0.5, 0.8333, 0.4582], ["N", 0.5, 0.3333, 0.4582], ["N", 0.6667, 0.6667, 0.4582], ["N", 0.8333, 1.0, 0.4582], ["N", 0.6667, 0.1667, 0.4582], ["N", 0.8333, 0.5, 0.4582], ["N", 0.0, 0.8333, 0.4582], ["N", 1.0, 0.3333, 0.4582], ["Ga", 0.1667, 0.6667, 0.4178], ["Ga", 0.3333, 1.0, 0.4178], ["Ga", 0.1667, 0.1667, 0.4178], ["Ga", 0.3333, 0.5, 0.4178], ["Ga", 0.5, 0.8333, 0.4178], ["Ga", 0.5, 0.3333, 0.4178], ["Ga", 0.6667, 0.6667, 0.4178], ["Ga", 0.8333, 1.0, 0.4178], ["Ga", 0.6667, 0.1667, 0.4178], ["Ga", 0.8333, 0.5, 0.4178], ["Ga", 0.0, 0.8333, 0.4178], ["Ga", 1.0, 0.3333, 0.4178], ["N", 0.0, 0.5, 0.4046], ["N", 0.1667, 0.8333, 0.4046], ["N", 0.0, 0.0, 0.4046], ["N", 0.1667, 0.3333, 0.4046], ["N", 0.3333, 0.6667, 0.4046], ["N", 0.3333, 0.1667, 0.4046], ["N", 0.5, 0.5, 0.4046], ["N", 0.6667, 0.8333, 0.4046], ["N", 0.5, 0.0, 0.4046], ["N", 0.6667, 0.3333, 0.4046], ["N", 0.8333, 0.6667, 0.4046], ["N", 0.8333, 0.1667, 0.4046], ["Ga", 0.0, 0.5, 0.3643], ["Ga", 0.1667, 0.8333, 0.3643], ["Ga", 0.0, 0.0, 0.3643], ["Ga", 0.1667, 0.3333, 0.3643], ["Ga", 0.3333, 0.6667, 0.3643], ["Ga", 0.3333, 0.1667, 0.3643], ["Ga", 0.5, 0.5, 0.3643], ["Ga", 0.6667, 0.8333, 0.3643], ["Ga", 0.5, 0.0, 0.3643], ["Ga", 0.6667, 0.3333, 0.3643], ["Ga", 0.8333, 0.6667, 0.3643], ["Ga", 0.8333, 0.1667, 0.3643], ["N", 0.1667, 0.6667, 0.3511], ["N", 0.3333, 1.0, 0.3511], ["N", 0.1667, 0.1667, 0.3511], ["N", 0.3333, 0.5, 0.3511], ["N", 0.5, 0.8333, 0.3511], ["N", 0.5, 0.3333, 0.3511], ["N", 0.6667, 0.6667, 0.3511], ["N", 0.8333, 1.0, 0.3511], ["N", 0.6667, 0.1667, 0.3511], ["N", 0.8333, 0.5, 0.3511], ["N", 0.0, 0.8333, 0.3511], ["N", 1.0, 0.3333, 0.3511], ["H", 0.3333, 1.0, 0.3301], ["H", 0.1667, 0.1667, 0.3301], ["H", 0.3333, 0.5, 0.3301], ["H", 0.5, 0.8333, 0.3301], ["H", 0.6667, 0.6667, 0.3301], ["H", 0.6667, 0.1667, 0.3301], ["H", 0.8333, 0.5, 0.3301], ["H", 0.0, 0.8333, 0.3301], ["H", 1.0, 0.3333, 0.3301], ["Ga", 0.0015, 0.4973, 0.9989], ["Ga", 0.1679, 0.8376, 0.0015], ["Ga", 0.9954, 0.9986, 0.0019], ["Ga", 0.1643, 0.3321, 0.9997], ["Ga", 0.3316, 0.6666, 0.9994], ["Ga", 0.3353, 0.1701, 1.0], ["Ga", 0.4962, 0.5029, 0.9986], ["Ga", 0.6682, 0.8409, 0.0001], ["Ga", 0.4952, 0.9982, 0.9979], ["Ga", 0.6698, 0.3376, 0.9982], ["Ga", 0.8368, 0.6648, 0.0013], ["Ga", 0.8333, 0.1659, 0.002], ["N", 0.1656, 0.6684, 0.0123], ["N", 0.3333, 0.004, 0.0136], ["N", 0.1664, 0.1667, 0.0127], ["N", 0.3305, 0.4983, 0.0133], ["N", 0.4974, 0.8334, 0.0131], ["N", 0.5025, 0.339, 0.0122], ["N", 0.6671, 0.6686, 0.0112], ["N", 0.8322, 0.0002, 0.0152], ["N", 0.6628, 0.1668, 0.0119], ["N", 0.8357, 0.4985, 0.0133], ["N", 0.9995, 0.8321, 0.015], ["N", 0.0023, 0.3344, 0.0147], ["Ga", 0.1663, 0.6663, 0.0529], ["Ga", 0.3339, 0.0008, 0.0535], ["Ga", 0.1669, 0.1671, 0.0532], ["Ga", 0.3328, 0.4996, 0.0532], ["Ga", 0.4994, 0.8336, 0.053], ["Ga", 0.5009, 0.3345, 0.0528], ["Ga", 0.6665, 0.667, 0.0527], ["Ga", 0.8331, 0.9999, 0.0543], ["Ga", 0.6654, 0.1665, 0.0526], ["Ga", 0.834, 0.4991, 0.0533], ["Ga", 0.0002, 0.833, 0.0542], ["Ga", 0.0009, 0.3339, 0.0539], ["N", 0.0, 0.5, 0.0667], ["N", 0.1667, 0.8333, 0.0667], ["N", 0.0, 0.0, 0.0667], ["N", 0.1667, 0.3333, 0.0667], ["N", 0.3333, 0.6667, 0.0667], ["N", 0.3333, 0.1667, 0.0667], ["N", 0.5, 0.5, 0.0667], ["N", 0.6667, 0.8333, 0.0667], ["N", 0.5, 0.0, 0.0667], ["N", 0.6667, 0.3333, 0.0667], ["N", 0.8333, 0.6667, 0.0667], ["N", 0.8333, 0.1667, 0.0667], ["Ga", 0.0, 0.5, 0.1071], ["Ga", 0.1667, 0.8333, 0.1071], ["Ga", 0.0, 0.0, 0.1071], ["Ga", 0.1667, 0.3333, 0.1071], ["Ga", 0.3333, 0.6667, 0.1071], ["Ga", 0.3333, 0.1667, 0.1071], ["Ga", 0.5, 0.5, 0.1071], ["Ga", 0.6667, 0.8333, 0.1071], ["Ga", 0.5, 0.0, 0.1071], ["Ga", 0.6667, 0.3333, 0.1071], ["Ga", 0.8333, 0.6667, 0.1071], ["Ga", 0.8333, 0.1667, 0.1071], ["N", 0.1667, 0.6667, 0.1203], ["N", 0.3333, 1.0, 0.1203], ["N", 0.1667, 0.1667, 0.1203], ["N", 0.3333, 0.5, 0.1203], ["N", 0.5, 0.8333, 0.1203], ["N", 0.5, 0.3333, 0.1203], ["N", 0.6667, 0.6667, 0.1203], ["N", 0.8333, 1.0, 0.1203], ["N", 0.6667, 0.1667, 0.1203], ["N", 0.8333, 0.5, 0.1203], ["N", 0.0, 0.8333, 0.1203], ["N", 1.0, 0.3333, 0.1203], ["Ga", 0.1667, 0.6667, 0.1606], ["Ga", 0.3333, 1.0, 0.1606], ["Ga", 0.1667, 0.1667, 0.1606], ["Ga", 0.3333, 0.5, 0.1606], ["Ga", 0.5, 0.8333, 0.1606], ["Ga", 0.5, 0.3333, 0.1606], ["Ga", 0.6667, 0.6667, 0.1606], ["Ga", 0.8333, 1.0, 0.1606], ["Ga", 0.6667, 0.1667, 0.1606], ["Ga", 0.8333, 0.5, 0.1606], ["Ga", 0.0, 0.8333, 0.1606], ["Ga", 1.0, 0.3333, 0.1606], ["N", 0.0, 0.5, 0.1738], ["N", 0.1667, 0.8333, 0.1738], ["N", 0.0, 0.0, 0.1738], ["N", 0.1667, 0.3333, 0.1738], ["N", 0.3333, 0.6667, 0.1738], ["N", 0.3333, 0.1667, 0.1738], ["N", 0.5, 0.5, 0.1738], ["N", 0.6667, 0.8333, 0.1738], ["N", 0.5, 0.0, 0.1738], ["N", 0.6667, 0.3333, 0.1738], ["N", 0.8333, 0.6667, 0.1738], ["N", 0.8333, 0.1667, 0.1738], ["Ga", 0.0, 0.5, 0.2142], ["Ga", 0.1667, 0.8333, 0.2142], ["Ga", 0.0, 0.0, 0.2142], ["Ga", 0.1667, 0.3333, 0.2142], ["Ga", 0.3333, 0.6667, 0.2142], ["Ga", 0.3333, 0.1667, 0.2142], ["Ga", 0.5, 0.5, 0.2142], ["Ga", 0.6667, 0.8333, 0.2142], ["Ga", 0.5, 0.0, 0.2142], ["Ga", 0.6667, 0.3333, 0.2142], ["Ga", 0.8333, 0.6667, 0.2142], ["Ga", 0.8333, 0.1667, 0.2142], ["N", 0.1667, 0.6667, 0.2274], ["N", 0.3333, 1.0, 0.2274], ["N", 0.1667, 0.1667, 0.2274], ["N", 0.3333, 0.5, 0.2274], ["N", 0.5, 0.8333, 0.2274], ["N", 0.5, 0.3333, 0.2274], ["N", 0.6667, 0.6667, 0.2274], ["N", 0.8333, 1.0, 0.2274], ["N", 0.6667, 0.1667, 0.2274], ["N", 0.8333, 0.5, 0.2274], ["N", 0.0, 0.8333, 0.2274], ["N", 1.0, 0.3333, 0.2274], ["H", 0.3333, 1.0, 0.2484], ["H", 0.1667, 0.1667, 0.2484], ["H", 0.3333, 0.5, 0.2484], ["H", 0.5, 0.8333, 0.2484], ["H", 0.6667, 0.6667, 0.2484], ["H", 0.6667, 0.1667, 0.2484], ["H", 0.8333, 0.5, 0.2484], ["H", 0.0, 0.8333, 0.2484], ["H", 1.0, 0.3333, 0.2484], ["O", 0.2058, 0.8787, 0.9092], ["O", 0.9278, 0.3198, 0.8085], ["O", 0.6867, 0.6522, 0.9289], ["Sn", 0.8077, 0.9598, 0.8662], ["Sn", 0.9519, 0.288, 0.8472], ["Si", 0.2279, 0.3092, 0.8236], ["Si", 0.7874, 0.1967, 0.9072], ["O", 0.0098, 0.4605, 0.9623], ["O", 0.0601, 0.7357, 0.6697], ["O", 0.8507, 0.1364, 0.6163], ["Sn", 0.3234, 0.2933, 0.7206], ["Si", 0.9956, 0.8327, 0.9537], ["O", 0.8129, 0.8855, 0.7201], ["Si", 0.4479, 0.0995, 0.7786], ["O", 0.338, 0.6522, 0.614], ["O", 0.1837, 0.8625, 0.6153], ["O", 0.9479, 0.8859, 0.815], ["Sn", 0.0162, 0.848, 0.6406], ["Si", 0.9239, 0.6058, 0.7628], ["O", 0.8813, 0.8464, 0.6694], ["O", 0.0352, 0.767, 0.7486], ["O", 0.9606, 0.8329, 0.9207], ["O", 0.6078, 0.8738, 0.8611], ["O", 0.0056, 0.0269, 0.8731], ["O", 0.3671, 0.3104, 0.8334], ["Sn", 0.2709, 0.9896, 0.6915], ["O", 0.4628, 0.5053, 0.96], ["O", 0.2719, 0.0503, 0.8523], ["O", 0.3285, 0.484, 0.9178], ["O", 0.4625, 0.714, 0.7752], ["O", 0.4628, 0.9714, 0.6158], ["O", 0.9444, 0.2875, 0.9195], ["Si", 0.9538, 0.5806, 0.6823], ["O", 0.2471, 0.4099, 0.7065], ["Si", 0.4616, 0.7658, 0.8461], ["Si", 0.9928, 0.1476, 0.6287], ["O", 0.3475, 0.1836, 0.9615], ["O", 0.4573, 0.0959, 0.9053], ["O", 0.5068, 0.9902, 0.7757], ["O", 0.693, 0.0229, 0.6748], ["O", 0.5356, 0.2562, 0.861], ["O", 0.2733, 0.862, 0.7201], ["Si", 0.5527, 0.2482, 0.8942], ["Sn", 0.3251, 0.3175, 0.9345], ["O", 0.1268, 0.1588, 0.8092], ["Si", 0.966, 0.0367, 0.8069], ["O", 0.6836, 0.3621, 0.9607], ["O", 0.0652, 0.3306, 0.758], ["O", 0.9824, 0.4584, 0.8668], ["Si", 0.6423, 0.905, 0.9334], ["Sn", 0.7228, 0.4938, 0.9318], ["Si", 0.9952, 0.3148, 0.9518], ["O", 0.4665, 0.6277, 0.8366], ["O", 0.9736, 0.4941, 0.6147], ["O", 0.1307, 0.2767, 0.6158], ["O", 0.2049, 0.0098, 0.6533], ["O", 0.1529, 0.8678, 0.963], ["O", 0.5472, 0.242, 0.7615], ["O", 0.4446, 0.1404, 0.8105], ["O", 0.8717, 0.0676, 0.8293], ["Sn", 0.0687, 0.3873, 0.7177], ["Sn", 0.9277, 0.8029, 0.7097], ["O", 0.4526, 0.9758, 0.9615], ["O", 0.8263, 0.56, 0.8957], ["Si", 0.4084, 0.6068, 0.9409], ["O", 0.875, 0.6063, 0.708], ["O", 0.6929, 0.3917, 0.6143], ["O", 0.5075, 0.7557, 0.9247], ["Sn", 0.1384, 0.6403, 0.8563], ["O", 0.503, 0.5385, 0.6177], ["Si", 0.8004, 0.7819, 0.9121], ["Sn", 0.0948, 0.4688, 0.7906], ["Sn", 0.5441, 0.9157, 0.6486], ["Si", 0.3277, 0.0006, 0.631], ["O", 0.4802, 0.7172, 0.6588], ["O", 0.8373, 0.4902, 0.6596], ["O", 0.3215, 0.6413, 0.9626], ["O", 0.87, 0.1786, 0.9659], ["O", 0.3888, 0.1893, 0.6996], ["O", 0.2334, 0.1395, 0.9141], ["Sn", 0.8536, 0.0076, 0.6871], ["Sn", 0.3324, 0.0131, 0.9375], ["O", 0.2631, 0.7684, 0.7711], ["O", 0.2659, 0.4337, 0.7998], ["O", 0.9897, 0.9957, 0.617], ["O", 0.3325, 0.7284, 0.8675], ["O", 0.1549, 0.6217, 0.8167], ["O", 0.5342, 0.4386, 0.7885], ["Si", 0.867, 0.6588, 0.8693], ["O", 0.6159, 0.8191, 0.6163], ["O", 0.1479, 0.3343, 0.8487], ["O", 0.4342, 0.8378, 0.819], ["O", 0.174, 0.1774, 0.7472], ["O", 0.008, 0.5207, 0.7588], ["O", 0.1011, 0.9793, 0.7077], ["O", 0.1446, 0.3132, 0.9597], ["O", 0.6715, 0.0561, 0.9224], ["Si", 0.8421, 0.5027, 0.6265], ["O", 0.9219, 0.6547, 0.794], ["O", 0.7685, 0.9097, 0.9121], ["O", 0.531, 0.3639, 0.9124], ["O", 0.0303, 0.4958, 0.6927], ["O", 0.5057, 0.4316, 0.7352], ["O", 0.9282, 0.053, 0.7745], ["O", 0.0387, 0.7497, 0.8651], ["Si", 0.5898, 0.4072, 0.76], ["O", 0.9947, 0.148, 0.662], ["Sn", 0.151, 0.9853, 0.885], ["Si", 0.4036, 0.1858, 0.8393], ["Si", 0.8386, 0.7165, 0.8109], ["O", 0.7063, 0.7151, 0.7979], ["O", 0.9508, 0.169, 0.7206], ["Si", 0.4196, 0.8263, 0.7857], ["O", 0.8843, 0.6703, 0.9633], ["O", 0.3953, 0.97, 0.6613], ["O", 0.801, 0.7621, 0.8783], ["O", 0.2885, 0.0123, 0.765], ["O", 0.7591, 0.5092, 0.7551], ["O", 0.8741, 0.6691, 0.6176], ["O", 0.7168, 0.2934, 0.9019], ["O", 0.9656, 0.9495, 0.9657], ["Si", 0.2159, 0.8562, 0.751], ["Si", 0.0247, 0.164, 0.7513], ["O", 0.8003, 0.6199, 0.8389], ["Sn", 0.4994, 0.5898, 0.7987], ["Si", 0.4767, 0.6621, 0.6274], ["O", 0.3742, 0.1451, 0.6147], ["O", 0.8187, 0.1518, 0.8759], ["O", 0.6751, 0.8904, 0.9644]]}, "structure_after_r2scan": {"lattice_angstrom": [[9.567, 5.524, 0.0], [-9.567, 5.524, 0.0], [0.0, 0.0, 48.503]], "sites_fractional": [["Ga", 0.0008, 0.498, 0.5776], ["Ga", 0.1715, 0.8336, 0.5767], ["Ga", 0.0012, 0.9995, 0.5775], ["Ga", 0.1657, 0.3286, 0.5795], ["Ga", 0.3318, 0.6629, 0.5771], ["Ga", 0.3387, 0.165, 0.5789], ["Ga", 0.4998, 0.5001, 0.5804], ["Ga", 0.6646, 0.8341, 0.5786], ["Ga", 0.4992, 0.997, 0.5773], ["Ga", 0.6685, 0.3374, 0.579], ["Ga", 0.8366, 0.6662, 0.5779], ["Ga", 0.8363, 0.1659, 0.5795], ["N", 0.1668, 0.6655, 0.5649], ["N", 0.3357, 0.9988, 0.5637], ["N", 0.1702, 0.1635, 0.5655], ["N", 0.3313, 0.4937, 0.5654], ["N", 0.4998, 0.8321, 0.5641], ["N", 0.5013, 0.336, 0.5661], ["N", 0.6694, 0.6678, 0.5665], ["N", 0.8329, 0.9972, 0.5652], ["N", 0.6687, 0.1675, 0.567], ["N", 0.8354, 0.5019, 0.564], ["N", 0.0022, 0.8334, 0.5656], ["N", 0.0008, 0.3313, 0.5653], ["Ga", 0.1666, 0.6663, 0.5247], ["Ga", 0.3339, 0.0004, 0.5243], ["Ga", 0.1678, 0.1669, 0.5253], ["Ga", 0.3329, 0.4982, 0.5253], ["Ga", 0.5, 0.8333, 0.5245], ["Ga", 0.5002, 0.3343, 0.5256], ["Ga", 0.6667, 0.6666, 0.5256], ["Ga", 0.8328, 0.9995, 0.525], ["Ga", 0.6675, 0.1673, 0.5257], ["Ga", 0.8336, 0.5003, 0.5245], ["Ga", 0.0, 0.8333, 0.5248], ["Ga", 0.0004, 0.333, 0.5252], ["N", 0.0, 0.5, 0.5117], ["N", 0.1667, 0.8333, 0.5117], ["N", 0.0, 0.0, 0.5117], ["N", 0.1667, 0.3333, 0.5117], ["N", 0.3333, 0.6667, 0.5117], ["N", 0.3333, 0.1667, 0.5117], ["N", 0.5, 0.5, 0.5117], ["N", 0.6667, 0.8333, 0.5117], ["N", 0.5, 0.0, 0.5117], ["N", 0.6667, 0.3333, 0.5117], ["N", 0.8333, 0.6667, 0.5117], ["N", 0.8333, 0.1667, 0.5117], ["Ga", 0.0, 0.5, 0.4714], ["Ga", 0.1667, 0.8333, 0.4714], ["Ga", 0.0, 0.0, 0.4714], ["Ga", 0.1667, 0.3333, 0.4714], ["Ga", 0.3333, 0.6667, 0.4714], ["Ga", 0.3333, 0.1667, 0.4714], ["Ga", 0.5, 0.5, 0.4714], ["Ga", 0.6667, 0.8333, 0.4714], ["Ga", 0.5, 0.0, 0.4714], ["Ga", 0.6667, 0.3333, 0.4714], ["Ga", 0.8333, 0.6667, 0.4714], ["Ga", 0.8333, 0.1667, 0.4714], ["N", 0.1667, 0.6667, 0.4582], ["N", 0.3333, 1.0, 0.4582], ["N", 0.1667, 0.1667, 0.4582], ["N", 0.3333, 0.5, 0.4582], ["N", 0.5, 0.8333, 0.4582], ["N", 0.5, 0.3333, 0.4582], ["N", 0.6667, 0.6667, 0.4582], ["N", 0.8333, 1.0, 0.4582], ["N", 0.6667, 0.1667, 0.4582], ["N", 0.8333, 0.5, 0.4582], ["N", 0.0, 0.8333, 0.4582], ["N", 1.0, 0.3333, 0.4582], ["Ga", 0.1667, 0.6667, 0.4178], ["Ga", 0.3333, 1.0, 0.4178], ["Ga", 0.1667, 0.1667, 0.4178], ["Ga", 0.3333, 0.5, 0.4178], ["Ga", 0.5, 0.8333, 0.4178], ["Ga", 0.5, 0.3333, 0.4178], ["Ga", 0.6667, 0.6667, 0.4178], ["Ga", 0.8333, 1.0, 0.4178], ["Ga", 0.6667, 0.1667, 0.4178], ["Ga", 0.8333, 0.5, 0.4178], ["Ga", 0.0, 0.8333, 0.4178], ["Ga", 1.0, 0.3333, 0.4178], ["N", 0.0, 0.5, 0.4046], ["N", 0.1667, 0.8333, 0.4046], ["N", 0.0, 0.0, 0.4046], ["N", 0.1667, 0.3333, 0.4046], ["N", 0.3333, 0.6667, 0.4046], ["N", 0.3333, 0.1667, 0.4046], ["N", 0.5, 0.5, 0.4046], ["N", 0.6667, 0.8333, 0.4046], ["N", 0.5, 0.0, 0.4046], ["N", 0.6667, 0.3333, 0.4046], ["N", 0.8333, 0.6667, 0.4046], ["N", 0.8333, 0.1667, 0.4046], ["Ga", 0.0, 0.5, 0.3643], ["Ga", 0.1667, 0.8333, 0.3643], ["Ga", 0.0, 0.0, 0.3643], ["Ga", 0.1667, 0.3333, 0.3643], ["Ga", 0.3333, 0.6667, 0.3643], ["Ga", 0.3333, 0.1667, 0.3643], ["Ga", 0.5, 0.5, 0.3643], ["Ga", 0.6667, 0.8333, 0.3643], ["Ga", 0.5, 0.0, 0.3643], ["Ga", 0.6667, 0.3333, 0.3643], ["Ga", 0.8333, 0.6667, 0.3643], ["Ga", 0.8333, 0.1667, 0.3643], ["N", 0.1667, 0.6667, 0.3511], ["N", 0.3333, 1.0, 0.3511], ["N", 0.1667, 0.1667, 0.3511], ["N", 0.3333, 0.5, 0.3511], ["N", 0.5, 0.8333, 0.3511], ["N", 0.5, 0.3333, 0.3511], ["N", 0.6667, 0.6667, 0.3511], ["N", 0.8333, 1.0, 0.3511], ["N", 0.6667, 0.1667, 0.3511], ["N", 0.8333, 0.5, 0.3511], ["N", 0.0, 0.8333, 0.3511], ["N", 1.0, 0.3333, 0.3511], ["H", 0.3333, 1.0, 0.3301], ["H", 0.1667, 0.1667, 0.3301], ["H", 0.3333, 0.5, 0.3301], ["H", 0.5, 0.8333, 0.3301], ["H", 0.6667, 0.6667, 0.3301], ["H", 0.6667, 0.1667, 0.3301], ["H", 0.8333, 0.5, 0.3301], ["H", 0.0, 0.8333, 0.3301], ["H", 1.0, 0.3333, 0.3301], ["Ga", 0.0013, 0.4983, 0.9993], ["Ga", 0.1671, 0.8374, 0.0017], ["Ga", 0.9956, 0.9994, 0.002], ["Ga", 0.1639, 0.333, 0.9999], ["Ga", 0.3317, 0.6671, 0.9998], ["Ga", 0.3345, 0.1707, 0.9998], ["Ga", 0.4959, 0.5039, 0.9988], ["Ga", 0.668, 0.8419, 0.0002], ["Ga", 0.4955, 0.9985, 0.9983], ["Ga", 0.6695, 0.3389, 0.9984], ["Ga", 0.8362, 0.6654, 0.0014], ["Ga", 0.8334, 0.167, 0.002], ["N", 0.1657, 0.669, 0.0124], ["N", 0.3329, 0.0045, 0.0133], ["N", 0.1665, 0.1677, 0.0127], ["N", 0.3302, 0.4988, 0.0133], ["N", 0.4975, 0.8342, 0.0132], ["N", 0.5014, 0.3393, 0.012], ["N", 0.667, 0.6695, 0.0111], ["N", 0.8325, 0.0013, 0.0151], ["N", 0.6629, 0.1678, 0.0118], ["N", 0.8357, 0.4996, 0.0134], ["N", 0.9992, 0.8325, 0.0149], ["N", 0.0024, 0.3353, 0.0148], ["Ga", 0.1663, 0.6664, 0.0531], ["Ga", 0.3339, 0.0009, 0.0535], ["Ga", 0.167, 0.1673, 0.0533], ["Ga", 0.3326, 0.4996, 0.0533], ["Ga", 0.4995, 0.8337, 0.0532], ["Ga", 0.5006, 0.3345, 0.0528], ["Ga", 0.6664, 0.6672, 0.0528], ["Ga", 0.8331, 0.0001, 0.0544], ["Ga", 0.6655, 0.1667, 0.0527], ["Ga", 0.834, 0.4993, 0.0534], ["Ga", 0.0, 0.8331, 0.0544], ["Ga", 0.0009, 0.3339, 0.054], ["N", 0.0, 0.5, 0.0667], ["N", 0.1667, 0.8333, 0.0667], ["N", 0.0, 0.0, 0.0667], ["N", 0.1667, 0.3333, 0.0667], ["N", 0.3333, 0.6667, 0.0667], ["N", 0.3333, 0.1667, 0.0667], ["N", 0.5, 0.5, 0.0667], ["N", 0.6667, 0.8333, 0.0667], ["N", 0.5, 0.0, 0.0667], ["N", 0.6667, 0.3333, 0.0667], ["N", 0.8333, 0.6667, 0.0667], ["N", 0.8333, 0.1667, 0.0667], ["Ga", 0.0, 0.5, 0.1071], ["Ga", 0.1667, 0.8333, 0.1071], ["Ga", 0.0, 0.0, 0.1071], ["Ga", 0.1667, 0.3333, 0.1071], ["Ga", 0.3333, 0.6667, 0.1071], ["Ga", 0.3333, 0.1667, 0.1071], ["Ga", 0.5, 0.5, 0.1071], ["Ga", 0.6667, 0.8333, 0.1071], ["Ga", 0.5, 0.0, 0.1071], ["Ga", 0.6667, 0.3333, 0.1071], ["Ga", 0.8333, 0.6667, 0.1071], ["Ga", 0.8333, 0.1667, 0.1071], ["N", 0.1667, 0.6667, 0.1203], ["N", 0.3333, 1.0, 0.1203], ["N", 0.1667, 0.1667, 0.1203], ["N", 0.3333, 0.5, 0.1203], ["N", 0.5, 0.8333, 0.1203], ["N", 0.5, 0.3333, 0.1203], ["N", 0.6667, 0.6667, 0.1203], ["N", 0.8333, 1.0, 0.1203], ["N", 0.6667, 0.1667, 0.1203], ["N", 0.8333, 0.5, 0.1203], ["N", 0.0, 0.8333, 0.1203], ["N", 1.0, 0.3333, 0.1203], ["Ga", 0.1667, 0.6667, 0.1606], ["Ga", 0.3333, 1.0, 0.1606], ["Ga", 0.1667, 0.1667, 0.1606], ["Ga", 0.3333, 0.5, 0.1606], ["Ga", 0.5, 0.8333, 0.1606], ["Ga", 0.5, 0.3333, 0.1606], ["Ga", 0.6667, 0.6667, 0.1606], ["Ga", 0.8333, 1.0, 0.1606], ["Ga", 0.6667, 0.1667, 0.1606], ["Ga", 0.8333, 0.5, 0.1606], ["Ga", 0.0, 0.8333, 0.1606], ["Ga", 1.0, 0.3333, 0.1606], ["N", 0.0, 0.5, 0.1738], ["N", 0.1667, 0.8333, 0.1738], ["N", 0.0, 0.0, 0.1738], ["N", 0.1667, 0.3333, 0.1738], ["N", 0.3333, 0.6667, 0.1738], ["N", 0.3333, 0.1667, 0.1738], ["N", 0.5, 0.5, 0.1738], ["N", 0.6667, 0.8333, 0.1738], ["N", 0.5, 0.0, 0.1738], ["N", 0.6667, 0.3333, 0.1738], ["N", 0.8333, 0.6667, 0.1738], ["N", 0.8333, 0.1667, 0.1738], ["Ga", 0.0, 0.5, 0.2142], ["Ga", 0.1667, 0.8333, 0.2142], ["Ga", 0.0, 0.0, 0.2142], ["Ga", 0.1667, 0.3333, 0.2142], ["Ga", 0.3333, 0.6667, 0.2142], ["Ga", 0.3333, 0.1667, 0.2142], ["Ga", 0.5, 0.5, 0.2142], ["Ga", 0.6667, 0.8333, 0.2142], ["Ga", 0.5, 0.0, 0.2142], ["Ga", 0.6667, 0.3333, 0.2142], ["Ga", 0.8333, 0.6667, 0.2142], ["Ga", 0.8333, 0.1667, 0.2142], ["N", 0.1667, 0.6667, 0.2274], ["N", 0.3333, 1.0, 0.2274], ["N", 0.1667, 0.1667, 0.2274], ["N", 0.3333, 0.5, 0.2274], ["N", 0.5, 0.8333, 0.2274], ["N", 0.5, 0.3333, 0.2274], ["N", 0.6667, 0.6667, 0.2274], ["N", 0.8333, 1.0, 0.2274], ["N", 0.6667, 0.1667, 0.2274], ["N", 0.8333, 0.5, 0.2274], ["N", 0.0, 0.8333, 0.2274], ["N", 1.0, 0.3333, 0.2274], ["H", 0.3333, 1.0, 0.2484], ["H", 0.1667, 0.1667, 0.2484], ["H", 0.3333, 0.5, 0.2484], ["H", 0.5, 0.8333, 0.2484], ["H", 0.6667, 0.6667, 0.2484], ["H", 0.6667, 0.1667, 0.2484], ["H", 0.8333, 0.5, 0.2484], ["H", 0.0, 0.8333, 0.2484], ["H", 1.0, 0.3333, 0.2484], ["O", 0.2035, 0.8901, 0.9094], ["O", 0.9342, 0.3209, 0.8069], ["O", 0.6843, 0.6565, 0.9288], ["Sn", 0.8053, 0.9662, 0.8669], ["Sn", 0.9495, 0.2917, 0.8462], ["Si", 0.2284, 0.3174, 0.8242], ["Si", 0.7879, 0.2036, 0.9073], ["O", 0.0081, 0.4629, 0.9625], ["O", 0.0721, 0.7415, 0.6699], ["O", 0.851, 0.1364, 0.6165], ["Sn", 0.3331, 0.2826, 0.7198], ["Si", 0.9954, 0.8339, 0.9536], ["O", 0.8142, 0.8818, 0.72], ["Si", 0.4523, 0.1101, 0.7792], ["O", 0.3407, 0.6547, 0.6141], ["O", 0.187, 0.8636, 0.6152], ["O", 0.9425, 0.8948, 0.8154], ["Sn", 0.0208, 0.8494, 0.6404], ["Si", 0.926, 0.6176, 0.7648], ["O", 0.888, 0.8459, 0.6697], ["O", 0.037, 0.7792, 0.7502], ["O", 0.9586, 0.8363, 0.9208], ["O", 0.605, 0.8786, 0.8623], ["O", 0.0031, 0.0333, 0.8726], ["O", 0.3677, 0.3195, 0.8343], ["Sn", 0.2713, 0.9794, 0.691], ["O", 0.4625, 0.508, 0.96], ["O", 0.2708, 0.057, 0.8524], ["O", 0.3308, 0.4917, 0.9176], ["O", 0.4594, 0.722, 0.776], ["O", 0.4673, 0.9749, 0.6157], ["O", 0.9448, 0.2935, 0.9195], ["Si", 0.9669, 0.5856, 0.6825], ["O", 0.261, 0.3941, 0.7014], ["Si", 0.4588, 0.7712, 0.8471], ["Si", 0.9938, 0.1488, 0.6288], ["O", 0.3411, 0.1816, 0.9607], ["O", 0.4558, 0.1014, 0.9062], ["O", 0.5097, 0.9997, 0.777], ["O", 0.6929, 0.0166, 0.6747], ["O", 0.5337, 0.2611, 0.8618], ["O", 0.2712, 0.8596, 0.7213], ["Si", 0.5509, 0.2537, 0.8949], ["Sn", 0.3247, 0.3241, 0.9344], ["O", 0.1272, 0.165, 0.8106], ["Si", 0.9658, 0.0472, 0.8072], ["O", 0.6804, 0.3671, 0.9609], ["O", 0.0773, 0.3475, 0.7537], ["O", 0.9743, 0.4614, 0.865], ["Si", 0.6425, 0.9108, 0.9337], ["Sn", 0.7221, 0.4991, 0.9319], ["Si", 0.9957, 0.3185, 0.9519], ["O", 0.465, 0.6342, 0.8372], ["O", 0.9793, 0.4968, 0.6147], ["O", 0.1309, 0.2787, 0.616], ["O", 0.2093, 0.0111, 0.6534], ["O", 0.1519, 0.8652, 0.9629], ["O", 0.5555, 0.2533, 0.7627], ["O", 0.4446, 0.1503, 0.811], ["O", 0.8687, 0.075, 0.8296], ["Sn", 0.0843, 0.3743, 0.711], ["Sn", 0.935, 0.8055, 0.7106], ["O", 0.4558, 0.9766, 0.9615], ["O", 0.8244, 0.5645, 0.8958], ["Si", 0.41, 0.6126, 0.9408], ["O", 0.8895, 0.6113, 0.7085], ["O", 0.6988, 0.3915, 0.615], ["O", 0.5072, 0.7627, 0.9247], ["Sn", 0.1346, 0.6433, 0.8557], ["O", 0.503, 0.5372, 0.6177], ["Si", 0.7989, 0.7863, 0.9122], ["Sn", 0.0974, 0.4744, 0.7892], ["Sn", 0.5461, 0.9136, 0.6479], ["Si", 0.3313, 0.0012, 0.6308], ["O", 0.4813, 0.716, 0.6591], ["O", 0.849, 0.4956, 0.66], ["O", 0.3242, 0.6468, 0.9628], ["O", 0.8707, 0.1817, 0.9659], ["O", 0.3997, 0.1761, 0.7005], ["O", 0.2295, 0.1598, 0.9114], ["Sn", 0.8536, 0.002, 0.6868], ["Sn", 0.3335, 0.0128, 0.9383], ["O", 0.2631, 0.7811, 0.7732], ["O", 0.2661, 0.438, 0.7995], ["O", 0.9923, 0.9975, 0.6174], ["O", 0.3274, 0.7319, 0.8681], ["O", 0.1589, 0.6219, 0.8167], ["O", 0.5271, 0.4456, 0.7874], ["Si", 0.8649, 0.6639, 0.8694], ["O", 0.6183, 0.8186, 0.6166], ["O", 0.1471, 0.3436, 0.8489], ["O", 0.4351, 0.847, 0.8203], ["O", 0.182, 0.1862, 0.7475], ["O", 0.0063, 0.5323, 0.761], ["O", 0.108, 0.9825, 0.7077], ["O", 0.1455, 0.3175, 0.9597], ["O", 0.6729, 0.0625, 0.9226], ["Si", 0.8481, 0.5046, 0.6268], ["O", 0.9248, 0.6682, 0.7957], ["O", 0.7681, 0.9151, 0.9121], ["O", 0.5298, 0.3694, 0.913], ["O", 0.0445, 0.5009, 0.6925], ["O", 0.5112, 0.4314, 0.7337], ["O", 0.936, 0.0709, 0.7747], ["O", 0.0356, 0.7522, 0.8647], ["Si", 0.5931, 0.417, 0.7601], ["O", 0.9942, 0.1495, 0.6624], ["Sn", 0.1518, 0.9992, 0.8854], ["Si", 0.4027, 0.1935, 0.8399], ["Si", 0.8357, 0.7252, 0.8118], ["O", 0.7031, 0.7206, 0.798], ["O", 0.9575, 0.1659, 0.7194], ["Si", 0.4197, 0.8359, 0.787], ["O", 0.8822, 0.6719, 0.9631], ["O", 0.3955, 0.9633, 0.6609], ["O", 0.8005, 0.7683, 0.8785], ["O", 0.2953, 0.0251, 0.7645], ["O", 0.7614, 0.5259, 0.7563], ["O", 0.8781, 0.6698, 0.618], ["O", 0.7152, 0.2988, 0.9025], ["O", 0.9703, 0.9534, 0.9658], ["Si", 0.2174, 0.8652, 0.752], ["Si", 0.0339, 0.177, 0.7509], ["O", 0.7938, 0.6256, 0.8393], ["Sn", 0.4964, 0.5969, 0.7992], ["Si", 0.4775, 0.6608, 0.6276], ["O", 0.3759, 0.1455, 0.6147], ["O", 0.818, 0.1588, 0.876], ["O", 0.6771, 0.8926, 0.9644]]}, "definitions": "The barrier for holes is the channel's valence edge less the insulator's, and that for electrons is the insulator's conduction edge less the channel's. By our own rule, the glass's valence edge passes over one filled level for every 20 anions, which in oxides usually puts it 0.2 to 0.7 eV under the highest, and with nitrogen can put it further. Its conduction edge passes over up to as many empty levels that are spread over fewer than ten atoms.", "run_times": ["r²SCAN and HSE06 on the channel's crystal (4 atoms): 11 s on 16 vCPUs (Intel Xeon).", "melt, quench and vibrations of the glass with PET-MAD, 6 runs (114 atoms): 1,793 to 2,736 s each on 4 vCPUs (AMD EPYC).", "r²SCAN relaxation of the glass in the DFT code, 6 runs (114 atoms): 236 to 503 s each on 16 vCPUs (AMD EPYC).", "levels of the glass in the DFT code, once with HSE06 and twice with dielectric-dependent PBE0, 6 runs (114 atoms): 287 to 449 s each on 16 vCPUs (AMD EPYC).", "melt and quench of the insulator on the channel with PET-MAD, 10 runs (297 atoms): 664 to 1,768 s each on 16 vCPUs (AMD EPYC, Intel Xeon).", "r²SCAN relaxation of the stack in the DFT code, 10 runs (387 atoms): 360 to 1,059 s each on 16 vCPUs (AMD EPYC, Intel Xeon)."]}